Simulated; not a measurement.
{"formula": "BiScO3", "space_group": "C2/m", "property": "Bader charges", "method": {"name": "r²SCAN, with Bader's analysis of the density", "program": "our DFT code", "known_error": "In our tests on over 100 crystals, our DFT code's and VASP's mean charges of an element differed by 0.01 e in the median, and by about 0.3 e at most, in perchlorates, where our DFT code's match a calculation with all the electrons."}, "notes": ["Sites are numbered by element in the order of the structure's list, and are given only where an element's atoms differ by 0.05 e or more.", "A Bader charge is not an oxidation state: in a salt it's usually smaller, and in an alloy it also counts how the atoms share the space.", "Our own script averages the atoms' charges, and gives any maximum of the density on a bond between two like atoms of a non-metal or metalloid to those atoms.", "The values leave out spin–orbit coupling.", "The remaining notes are on the crystal's structure and ground state.", "With spin–orbit coupling a gap in r²SCAN is usually too narrow, so it needn't be nearer the real one than the gap without."], "structure": {"cell": {"a": 11.039, "b": 3.971, "c": 6.573, "beta": 97.07}, "sites": [["Bi", "4i", 0.124, 0, 0.3504], ["Sc", "4i", 0.3658, 0, 0.0815], ["O", "4i", 0.1651, 0, 0.0093], ["O", "4i", 0.3167, 0, 0.3782], ["O", "4i", 0.4475, 0, 0.8021]], "relaxed_in": "r²SCAN", "starting_structure": "a calculated one from the Alexandria database"}, "values": {"mean_charges_e": {"Bi": 1.89, "Sc": 2.1, "O": -1.33}, "charges_of_unlike_sites_e": {"O1": -1.36, "O2": -1.29, "O3": -1.34}, "mean_basin_volumes_Å3": {"Bi": 19.7, "Sc": 8.6, "O": 14.4}}, "ground_state": {"method": "r²SCAN", "program": "our DFT code", "energy_above_hull_meV_per_atom": 38, "magnetic_order": "none"}, "notes_on_the_results": {"notes": ["The remaining notes are on the crystal's structure and ground state.", "Another structure of this formula, one from the Materials Project in space group C2/c, lies 13 meV per atom below the crystal.", "Without spin–orbit coupling, a wide gap in r²SCAN of an oxide of Bi is typically within about 10% of the measured edge of absorption."]}, "run_times": {"this_property": ["Our DFT code, r²SCAN single point with Bader charges (10 atoms, 288 k-points): 17 s on 4 vCPUs (AMD EPYC)."]}}